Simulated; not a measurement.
{"formula": "Ti2SiP3", "space_group": "P-4m2", "property": "optical response and colour of a metal", "method": {"name": "r²SCAN", "program": "dft", "known_error": "In our tests on 21 metals, its reflectance near 633 nm missed the measured one by 4 percentage points in the median, but by 19 to 28 in copper, TiN and AuAl₂, and in an earlier test by 38 in VN."}, "notes": ["The spectrum is that of independent particles, without local fields or spin–orbit coupling. The free electrons' damping isn't calculated, but taken as 0.1 eV. The transitions between bands are smeared by 0.1 eV, and their lifetimes, which would smooth peaks and dips, are left out.", "A reflectance is a flat surface's at normal incidence, and the colour is that of its mirror reflection in daylight. They and ε are means over polarisations. The film is free-standing and has that mean ε, and the sunlight is AM1.5G. The sphere is far smaller than the wavelength, and a value for a range is a mean over photon energy.", "The lowest plasmon is taken as the first energy at which ε₁ rises through zero with an ε₂ under 2, or under 5 if that zero is sharp. The strongest peak of energy loss can lie far higher. Over 8 eV ε₁ often grazes zero, so the plasmon can be many eV wide, and another zero could have counted. Its energy hasn't been tested against measurement."], "structure": {"cell": {"a": 3.358, "c": 7.626}, "sites": [["Ti", "2g", 0, 0.5, 0.2654], ["Si", "1a", 0, 0, 0], ["P", "1b", 0.5, 0.5, 0], ["P", "2g", 0, 0.5, 0.6064]], "relaxed_in": "r²SCAN", "starting_structure": "a guess, made by putting other elements into a structure that a learned potential had relaxed, and scaling its cell"}, "values": {"unscreened_plasma_energy_of_free_electrons_eV": 3.78, "least_unscreened_plasma_energy_over_polarisations_eV": 1.59, "polarisation_of_plasmon_and_onset": "across c", "lowest_plasmon_eV": 20.22, "interband_onset_eV": null, "reflectance_percent": {"450 nm": 52, "550 nm": 53, "633 nm": 50, "650 nm": 49}, "permittivity_at_633_nm": {"ε1": 21, "ε2": 19}, "interband_ε2": {"0.5 eV": 17, "0.75 eV": 17, "1 eV": 19, "1.25 eV": 15, "1.5 eV": 14, "2 eV": 21, "3 eV": 21, "5 eV": 16}, "colour_CIELAB": {"L*": 78, "a*": -3, "b*": 1, "C*": 3}, "sunlight_absorbed_by_an_opaque_piece_percent": 49, "daylight_through_a_10_nm_film_percent": 16, "width_of_hyperbolic_range_eV": 0.0, "absorption_of_a_small_sphere_in_water_um2_per_um3": {"400 to 700 nm": 8.0, "700 to 1350 nm": 4.1}, "mean_interband_ε2_from_800_to_2500_nm": 17}, "ground_state": {"method": "r²SCAN", "program": "dft", "energy_above_hull_meV_per_atom": 112, "magnetic_order": "none"}, "notes_on_the_results": {"notes": ["The free electrons' plasma energy is 3.78 eV (4.5 across c and 1.6 along c). The plasmon is given for light polarised across c, where the crystal conducts best. That polarisation's ε₁ first rises through zero at 0.82 eV, but with an ε₂ of 21 that is too damped to count as a plasmon. The lowest zero that is sharp, or has little loss, is the plasmon at 20.22 eV.", "Up to 8 eV, the mean ε₂ of the transitions between bands has a local peak of 27 at 2.4 eV. For light polarised across c, the ε₂ of the transitions between bands is already over 1 at 0.3 eV, the lowest energy that is looked at, so no onset is given. A clear window, in which it stays under 1 just above the plasmon, is looked for only where the plasmon lies under 5 eV.", "At 633 nm, depending on the polarisation, it reflects 49% across c and 51% along c, a contrast of 2 points.", "The absorption of a small sphere of it in water has no strong, clear peak between 0.5 and 5 eV, but rises to 32 μm² per μm³ by 5 eV. The sphere's plasmon needs ε₁ near −3.5 and a small ε₂.", "From 0.3 eV, the lowest energy that is looked at, to 0.81 eV, ε₁ is negative for one polarisation and positive for another, and that is the widest of several such stretches. But to count as hyperbolic it has to be larger in size than ε₂ in both, and no such range is 0.05 eV wide. Within that stretch it comes nearest at 0.61 eV, where ε is −22 + 24i across c and 20 + 22i along c."]}, "run_times": {"this_property": ["r²SCAN single point with independent-particle optics (6 atoms, 648 k-points, 324-point k-mesh for the optics, 60 bands, k·p interpolation between the k-points): 30 s on 4 vCPUs (AMD EPYC)."]}}